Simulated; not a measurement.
{"material": "amorphous La₀.₅Si₀.₅O₁.₅N₀.₁₇ on Si", "family": "amorphous insulators on silicon, germanium and other cubic channels", "design": {"channel": "Si", "host": "La", "guest": "Si", "share": 0.5, "nitrogen": 0.1}, "what": "one periodic stack of amorphous La₀.₅Si₀.₅O₁.₅N₀.₁₇ and Si(001), with two interfaces", "formula": "La21N9O76Si109", "method": "A stack is periodic, with two abrupt interfaces on Si(001), and has no native oxide, interlayer, hydrogen or fixed charge. The insulator has just enough extra anions to take the electrons of the faces' cut bonds. The insulator was melted and quenched between the faces by the learned potential PET-MAD, with every mass set to 25 u, under restraints that keep the channel whole, its back bonds free of anions, the anions apart and the film unpolarised. Then r²SCAN relaxed it for up to about eight steps at one k-point, with the channel's inner planes held, and lined up the two sides by the potentials at their atoms. The insulator's edges are medians over 6 cells of the glass alone, which PET-MAD quenched and r²SCAN relaxed. They are from PBE0 with 1/ε∞ of exact exchange, in one snapshot of PET-MAD's zero-point and 300 K vibrations. The channel's edges are HSE06's at r²SCAN's lattice, with the valence edge raised as spin–orbit coupling raises r²SCAN's. The code is our DFT code, but for the channel's lattice and spin–orbit shift and the glass's ε∞, which are VASP's.", "check_against_measurements": {"summary": "This method failed its check, against internal photoemission from one group on 12 channels and photoemission from seven groups on silicon. Between channels, a change in the insulator's conduction edge over the channel's valence edge was 0.68 eV off (root mean square), where 0.5 was allowed and predicting no change gives 0.70. A change of insulator was 0.69 eV off for electrons, against 0.64, and 0.87 for holes, against 0.92. Without silica, both were about twice as far off as predicting no change. Against internal photoemission, the conduction edges of insulators other than silica lay 0.5 eV too low on silicon, on average, and 0.5 eV too high on germanium. Barriers for holes were 0.7 eV too high on average, and Al₂O₃'s and HfO₂'s on silicon 0.9 to 2.3 eV too high. Nine of the alloy channels weren't compared, SiGe among them. The channel's gap, which the barrier for electrons subtracts, is unchecked, as are the density, the permittivity and the bonds.", "properties": {}}, "caveats": ["The potential feels no long-range field, and it sets where the ions near the interface end up, and so the interface's dipole. Melting eight pairs again in r²SCAN moved their mean barriers by up to 0.7 eV, and the standard errors leave that out.", "A stack has a gap if r²SCAN gives it over 0.3 eV at its one k-point. The others are averaged in, and the mean is unsound if they are the majority.", "By our own rule, a cell is partly crystallised if its cations' strongest Bragg peak is over half a perfect crystal's. Glassy ones have 0.15 to 0.4 of it, and some lie between.", "The hybrid's gaps of these glasses can miss those of real films by about 2 eV either way. Silica's is 9.9 eV against a measured 8.9 (Afanas'ev and Stesmans, 2000)."], "against_photoemission": "This very pair wasn't compared. In the check's AlLaO₃ on Si, the insulator's conduction edge over the channel's valence edge is within 0.1 eV of one group's measured value, and the barrier for holes is 0.36 eV above what follows from that group's gap of the insulator. In the check's Si₀.₆Hf₀.₄O₂ on Si, the insulator's conduction edge over the channel's valence edge is 0.28 eV above one group's measured value, and the barrier for holes is 1.22 eV above one group's measured value. In the check's LaLuO₃ on Si, the insulator's conduction edge over the channel's valence edge is 0.12 eV below one group's measured value, and the barrier for holes is 0.21 eV above what follows from that group's gap of the insulator. In the check's LaScO₃ on Si, the insulator's conduction edge over the channel's valence edge is 0.18 eV below one group's measured value, and the barrier for holes is within 0.1 eV of what follows from that group's gap of the insulator. In the check's SiO₂ on Si, the insulator's conduction edge over the channel's valence edge is 0.11 eV below the median of 3 series of measurements (whose values span 0.2 eV), and the barrier for holes is 1.13 eV above the median of 5 series of measurements (whose values span 0.5 eV). Nitrogen moves the valence edge, and this design may miss by another amount.", "this_stack": {"electron_barrier_ev": 2.282, "hole_barrier_ev": 2.323, "r2scan_gap_at_one_k_point_ev": 1.208}, "mean_of_all_stacks": {"electron_barrier_ev": 2.485, "hole_barrier_ev": 2.115, "percent_with_a_gap": 70.0}, "partly_crystallised": false, "strongest_bragg_peak_of_the_cations": 0.224, "mean_atom_of_the_channel_faces": {"bonds_to_insulator_anions": 2.0, "bonds_to_insulator_cations": 0.0, "bonds_along_the_face": 0.0, "share_with_under_four_bonds": 0.0}, "largest_force_left_ev_angstrom": 0.075, "quench_ps": 13.8, "structure_from_learned_potential": {"lattice_angstrom": [[10.88, 0.0, 0.0], [0.0, 10.88, 0.0], [0.0, 0.0, 30.91]], "sites_fractional": [["Si", 0.9852, 0.9712, 0.4378], ["Si", 0.2593, 0.2859, 0.4452], ["Si", 0.966, 0.487, 0.4388], ["Si", 0.275, 0.782, 0.4392], ["Si", 0.4726, 0.0013, 0.4478], ["Si", 0.7781, 0.2695, 0.4303], ["Si", 0.4725, 0.4895, 0.4371], ["Si", 0.7725, 0.7679, 0.4426], ["Si", 0.1228, 0.3864, 0.3977], ["Si", 0.3677, 0.1356, 0.4002], ["Si", 0.127, 0.8726, 0.3938], ["Si", 0.3724, 0.6332, 0.3942], ["Si", 0.6206, 0.3781, 0.3959], ["Si", 0.8877, 0.1226, 0.3931], ["Si", 0.6228, 0.8869, 0.4037], ["Si", 0.8674, 0.6292, 0.3946], ["Si", 0.0095, 0.2533, 0.3516], ["Si", 0.2508, 0.0063, 0.3529], ["Si", 0.0003, 0.7474, 0.3513], ["Si", 0.2483, 0.5045, 0.3518], ["Si", 0.4974, 0.2486, 0.353], ["Si", 0.7491, 0.9995, 0.3536], ["Si", 0.5076, 0.7566, 0.354], ["Si", 0.7453, 0.5016, 0.3514], ["Si", 0.125, 0.125, 0.308], ["Si", 0.375, 0.375, 0.308], ["Si", 0.125, 0.625, 0.308], ["Si", 0.375, 0.875, 0.308], ["Si", 0.625, 0.125, 0.308], ["Si", 0.875, 0.375, 0.308], ["Si", 0.625, 0.625, 0.308], ["Si", 0.875, 0.875, 0.308], ["Si", 0.0, 0.0, 0.264], ["Si", 0.25, 0.25, 0.264], ["Si", 0.0, 0.5, 0.264], ["Si", 0.25, 0.75, 0.264], ["Si", 0.5, 0.0, 0.264], ["Si", 0.75, 0.25, 0.264], ["Si", 0.5, 0.5, 0.264], ["Si", 0.75, 0.75, 0.264], ["Si", 0.125, 0.375, 0.22], ["Si", 0.375, 0.125, 0.22], ["Si", 0.125, 0.875, 0.22], ["Si", 0.375, 0.625, 0.22], ["Si", 0.625, 0.375, 0.22], ["Si", 0.875, 0.125, 0.22], ["Si", 0.625, 0.875, 0.22], ["Si", 0.875, 0.625, 0.22], ["Si", 0.0, 0.25, 0.176], ["Si", 0.25, 0.0, 0.176], ["Si", 0.0, 0.75, 0.176], ["Si", 0.25, 0.5, 0.176], ["Si", 0.5, 0.25, 0.176], ["Si", 0.75, 0.0, 0.176], ["Si", 0.5, 0.75, 0.176], ["Si", 0.75, 0.5, 0.176], ["Si", 0.125, 0.125, 0.132], ["Si", 0.375, 0.375, 0.132], ["Si", 0.125, 0.625, 0.132], ["Si", 0.375, 0.875, 0.132], ["Si", 0.625, 0.125, 0.132], ["Si", 0.875, 0.375, 0.132], ["Si", 0.625, 0.625, 0.132], ["Si", 0.875, 0.875, 0.132], ["Si", 0.0072, 0.9952, 0.0897], ["Si", 0.2482, 0.2493, 0.0869], ["Si", 0.0036, 0.4966, 0.0868], ["Si", 0.2532, 0.7477, 0.0858], ["Si", 0.5013, 0.9995, 0.0865], ["Si", 0.7511, 0.2496, 0.0868], ["Si", 0.503, 0.4974, 0.088], ["Si", 0.7511, 0.7517, 0.0887], ["Si", 0.1228, 0.3702, 0.0398], ["Si", 0.3765, 0.126, 0.0429], ["Si", 0.1334, 0.8811, 0.0423], ["Si", 0.3774, 0.6154, 0.0422], ["Si", 0.629, 0.3772, 0.0419], ["Si", 0.8821, 0.1174, 0.0471], ["Si", 0.6289, 0.8744, 0.0427], ["Si", 0.8821, 0.6304, 0.0461], ["Si", 0.0113, 0.2184, 0.9988], ["Si", 0.2367, 0.0251, 0.9958], ["Si", 0.9931, 0.7685, 0.0017], ["Si", 0.2784, 0.4652, 0.9978], ["Si", 0.488, 0.264, 0.9996], ["Si", 0.7858, 0.9774, 0.0015], ["Si", 0.5201, 0.7269, 0.0008], ["Si", 0.7394, 0.529, 0.0029], ["O", 0.259, 0.8748, 0.6546], ["O", 0.8706, 0.373, 0.4516], ["N", 0.1055, 0.3739, 0.7695], ["O", 0.6196, 0.1698, 0.675], ["O", 0.1366, 0.5905, 0.5541], ["La", 0.0394, 0.7465, 0.5242], ["O", 0.3157, 0.1336, 0.6296], ["O", 0.9071, 0.9587, 0.5772], ["O", 0.8906, 0.7396, 0.7951], ["O", 0.9387, 0.2293, 0.9514], ["O", 0.6381, 0.6337, 0.9866], ["La", 0.6366, 0.053, 0.8221], ["N", 0.9726, 0.1756, 0.5377], ["O", 0.8975, 0.2784, 0.8047], ["La", 0.3977, 0.4869, 0.6368], ["O", 0.1202, 0.6273, 0.7929], ["Si", 0.8617, 0.0965, 0.5624], ["La", 0.4645, 0.9778, 0.6638], ["Si", 0.6153, 0.6385, 0.515], ["O", 0.5866, 0.6309, 0.8885], ["La", 0.7461, 0.568, 0.6886], ["O", 0.22, 0.7236, 0.4837], ["O", 0.8293, 0.4004, 0.6561], ["O", 0.7508, 0.1737, 0.8917], ["O", 0.0847, 0.3431, 0.8539], ["O", 0.4008, 0.5034, 0.7706], ["O", 0.2968, 0.3408, 0.6785], ["O", 0.5527, 0.9638, 0.7337], ["La", 0.2507, 0.4956, 0.8266], ["Si", 0.7465, 0.749, 0.8069], ["O", 0.0982, 0.1362, 0.8118], ["O", 0.7302, 0.849, 0.8451], ["Si", 0.6399, 0.1425, 0.5066], ["La", 0.1482, 0.7367, 0.7319], ["O", 0.5633, 0.4165, 0.8449], ["O", 0.8157, 0.3881, 0.5694], ["Si", 0.8697, 0.3216, 0.6144], ["O", 0.0157, 0.5248, 0.909], ["O", 0.5511, 0.7553, 0.5378], ["La", 0.3765, 0.194, 0.5538], ["O", 0.0999, 0.6959, 0.645], ["O", 0.5224, 0.5806, 0.4766], ["O", 0.1419, 0.907, 0.7724], ["Si", 0.1303, 0.613, 0.9268], ["Si", 0.6236, 0.1195, 0.92], ["O", 0.882, 0.8636, 0.9859], ["O", 0.9699, 0.0579, 0.8933], ["O", 0.3372, 0.3289, 0.8684], ["O", 0.3732, 0.8875, 0.455], ["Si", 0.523, 0.8446, 0.7655], ["Si", 0.6512, 0.5314, 0.8592], ["La", 0.0642, 0.3963, 0.5409], ["La", 0.3407, 0.6039, 0.535], ["La", 0.2954, 0.0452, 0.7874], ["O", 0.85, 0.6873, 0.9112], ["Si", 0.2174, 0.7657, 0.6213], ["O", 0.0717, 0.7108, 0.9614], ["O", 0.4359, 0.7409, 0.7405], ["O", 0.9407, 0.6643, 0.702], ["La", 0.9389, 0.5277, 0.8072], ["O", 0.9658, 0.8912, 0.6694], ["N", 0.6173, 0.5299, 0.5531], ["La", 0.9808, 0.9432, 0.8209], ["O", 0.6031, 0.3319, 0.6093], ["O", 0.2991, 0.597, 0.6979], ["O", 0.8257, 0.4333, 0.7461], ["La", 0.0998, 0.0248, 0.6195], ["O", 0.2576, 0.0158, 0.8607], ["N", 0.8028, 0.1746, 0.6099], ["O", 0.7883, 0.4765, 0.8766], ["O", 0.888, 0.8628, 0.4581], ["La", 0.3661, 0.8615, 0.8921], ["La", 0.7078, 0.854, 0.5858], ["Si", 0.8673, 0.5436, 0.916], ["N", 0.4645, 0.9028, 0.8111], ["O", 0.1321, 0.1627, 0.682], ["Si", 0.9581, 0.7453, 0.6573], ["O", 0.7391, 0.6926, 0.4888], ["Si", 0.1028, 0.1226, 0.5136], ["O", 0.3681, 0.3946, 0.4594], ["O", 0.156, 0.8358, 0.5803], ["O", 0.537, 0.1944, 0.8806], ["Si", 0.276, 0.1941, 0.676], ["O", 0.3814, 0.362, 0.982], ["N", 0.5358, 0.5203, 0.6987], ["O", 0.1307, 0.1331, 0.983], ["O", 0.3252, 0.4024, 0.5671], ["O", 0.3316, 0.6781, 0.6078], ["N", 0.5068, 0.0754, 0.4946], ["Si", 0.0528, 0.2772, 0.8074], ["O", 0.5719, 0.9868, 0.9006], ["Si", 0.6445, 0.1866, 0.6237], ["O", 0.2822, 0.9896, 0.9481], ["Si", 0.8646, 0.1222, 0.9223], ["O", 0.7068, 0.603, 0.8158], ["La", 0.6862, 0.8056, 0.9214], ["O", 0.556, 0.0895, 0.5986], ["O", 0.4766, 0.7861, 0.9556], ["Si", 0.4225, 0.5906, 0.7284], ["O", 0.8507, 0.7087, 0.6233], ["O", 0.8151, 0.4815, 0.9603], ["O", 0.6865, 0.2288, 0.7649], ["O", 0.2097, 0.6724, 0.8884], ["O", 0.8938, 0.2115, 0.7201], ["La", 0.782, 0.0171, 0.7085], ["La", 0.1743, 0.1727, 0.8966], ["O", 0.7244, 0.176, 0.4659], ["Si", 0.8226, 0.2845, 0.7583], ["O", 0.8197, 0.0041, 0.7796], ["La", 0.0473, 0.3617, 0.6974], ["O", 0.6622, 0.7787, 0.7644], ["O", 0.018, 0.325, 0.6134], ["O", 0.0035, 0.5463, 0.4848], ["O", 0.1962, 0.073, 0.5515], ["O", 0.6571, 0.8919, 0.6517], ["O", 0.0667, 0.0063, 0.4811], ["O", 0.6149, 0.2774, 0.5305], ["N", 0.1882, 0.2411, 0.4916], ["O", 0.5578, 0.1915, 0.9609], ["La", 0.5052, 0.3095, 0.7358], ["O", 0.364, 0.135, 0.7133], ["Si", 0.6639, 0.3898, 0.5629], ["Si", 0.4723, 0.2956, 0.8512], ["O", 0.7338, 0.0578, 0.5362], ["O", 0.2195, 0.5182, 0.9532], ["O", 0.4564, 0.2246, 0.8041], ["N", 0.7552, 0.042, 0.9523]]}, "structure_after_r2scan": {"lattice_angstrom": [[10.88, 0.0, 0.0], [0.0, 10.88, 0.0], [0.0, 0.0, 30.91]], "sites_fractional": [["Si", 0.9824, 0.9692, 0.4376], ["Si", 0.2566, 0.2832, 0.445], ["Si", 0.9631, 0.4836, 0.4391], ["Si", 0.2725, 0.7793, 0.4388], ["Si", 0.4683, 0.9991, 0.4471], ["Si", 0.7753, 0.2671, 0.4297], ["Si", 0.4702, 0.4856, 0.4368], ["Si", 0.7691, 0.7666, 0.4428], ["Si", 0.1207, 0.3851, 0.398], ["Si", 0.3649, 0.134, 0.3999], ["Si", 0.1245, 0.8711, 0.3937], ["Si", 0.371, 0.6308, 0.3942], ["Si", 0.6185, 0.3762, 0.3955], ["Si", 0.8858, 0.1212, 0.3927], ["Si", 0.6204, 0.8858, 0.4039], ["Si", 0.8655, 0.6277, 0.3951], ["Si", 0.0084, 0.2523, 0.3514], ["Si", 0.2494, 0.0049, 0.3525], ["Si", 0.9985, 0.7458, 0.3511], ["Si", 0.2468, 0.5028, 0.3516], ["Si", 0.4955, 0.2467, 0.3526], ["Si", 0.7477, 0.9977, 0.3533], ["Si", 0.5064, 0.7551, 0.3539], ["Si", 0.7444, 0.5003, 0.3513], ["Si", 0.125, 0.125, 0.308], ["Si", 0.375, 0.375, 0.308], ["Si", 0.125, 0.625, 0.308], ["Si", 0.375, 0.875, 0.308], ["Si", 0.625, 0.125, 0.308], ["Si", 0.875, 0.375, 0.308], ["Si", 0.625, 0.625, 0.308], ["Si", 0.875, 0.875, 0.308], ["Si", 0.0, 0.0, 0.264], ["Si", 0.25, 0.25, 0.264], ["Si", 0.0, 0.5, 0.264], ["Si", 0.25, 0.75, 0.264], ["Si", 0.5, 0.0, 0.264], ["Si", 0.75, 0.25, 0.264], ["Si", 0.5, 0.5, 0.264], ["Si", 0.75, 0.75, 0.264], ["Si", 0.125, 0.375, 0.22], ["Si", 0.375, 0.125, 0.22], ["Si", 0.125, 0.875, 0.22], ["Si", 0.375, 0.625, 0.22], ["Si", 0.625, 0.375, 0.22], ["Si", 0.875, 0.125, 0.22], ["Si", 0.625, 0.875, 0.22], ["Si", 0.875, 0.625, 0.22], ["Si", 0.0, 0.25, 0.176], ["Si", 0.25, 0.0, 0.176], ["Si", 0.0, 0.75, 0.176], ["Si", 0.25, 0.5, 0.176], ["Si", 0.5, 0.25, 0.176], ["Si", 0.75, 0.0, 0.176], ["Si", 0.5, 0.75, 0.176], ["Si", 0.75, 0.5, 0.176], ["Si", 0.125, 0.125, 0.132], ["Si", 0.375, 0.375, 0.132], ["Si", 0.125, 0.625, 0.132], ["Si", 0.375, 0.875, 0.132], ["Si", 0.625, 0.125, 0.132], ["Si", 0.875, 0.375, 0.132], ["Si", 0.625, 0.625, 0.132], ["Si", 0.875, 0.875, 0.132], ["Si", 0.007, 0.995, 0.0898], ["Si", 0.2476, 0.2484, 0.0871], ["Si", 0.0033, 0.4968, 0.0871], ["Si", 0.2522, 0.7476, 0.0863], ["Si", 0.501, 0.9994, 0.0869], ["Si", 0.7506, 0.2492, 0.0873], ["Si", 0.5026, 0.4969, 0.0883], ["Si", 0.7508, 0.7515, 0.0888], ["Si", 0.1198, 0.3684, 0.0401], ["Si", 0.3748, 0.1238, 0.0432], ["Si", 0.1315, 0.8789, 0.0426], ["Si", 0.3742, 0.6141, 0.0431], ["Si", 0.6274, 0.3749, 0.0424], ["Si", 0.8788, 0.1156, 0.0477], ["Si", 0.6257, 0.8726, 0.043], ["Si", 0.8806, 0.6284, 0.0462], ["Si", 0.0089, 0.2147, 0.9993], ["Si", 0.2345, 0.023, 0.9965], ["Si", 0.9902, 0.7669, 0.002], ["Si", 0.2761, 0.4641, 0.9989], ["Si", 0.4851, 0.2629, 0.0005], ["Si", 0.7827, 0.9745, 0.0025], ["Si", 0.5166, 0.7238, 0.0018], ["Si", 0.7363, 0.5271, 0.0039], ["O", 0.2495, 0.8711, 0.6552], ["O", 0.8667, 0.3703, 0.4515], ["N", 0.0962, 0.367, 0.7693], ["O", 0.6132, 0.1633, 0.6745], ["O", 0.1334, 0.5887, 0.5543], ["La", 0.0337, 0.7415, 0.523], ["O", 0.3098, 0.132, 0.6296], ["O", 0.8974, 0.9513, 0.5762], ["O", 0.8808, 0.7345, 0.7958], ["O", 0.9371, 0.2237, 0.9516], ["O", 0.6348, 0.6313, 0.9877], ["La", 0.6282, 0.0477, 0.8228], ["N", 0.9716, 0.1681, 0.5389], ["O", 0.8881, 0.273, 0.8048], ["La", 0.3825, 0.4819, 0.6373], ["O", 0.1085, 0.6199, 0.7931], ["Si", 0.8561, 0.0905, 0.5615], ["La", 0.455, 0.9743, 0.6644], ["Si", 0.6117, 0.6342, 0.5151], ["O", 0.582, 0.6271, 0.8905], ["La", 0.7367, 0.5605, 0.6867], ["O", 0.2181, 0.7203, 0.4835], ["O", 0.8242, 0.3922, 0.6556], ["O", 0.7456, 0.1707, 0.8925], ["O", 0.0752, 0.3392, 0.8536], ["O", 0.3936, 0.5003, 0.7712], ["O", 0.2821, 0.3369, 0.6789], ["O", 0.5399, 0.9615, 0.7355], ["La", 0.2413, 0.4875, 0.826], ["Si", 0.737, 0.7448, 0.8078], ["O", 0.0899, 0.1312, 0.8129], ["O", 0.7224, 0.8443, 0.8462], ["Si", 0.6354, 0.1406, 0.5053], ["La", 0.1354, 0.7308, 0.7318], ["O", 0.5549, 0.4131, 0.8466], ["O", 0.8103, 0.3837, 0.5689], ["Si", 0.8644, 0.3155, 0.6134], ["O", 0.0111, 0.5191, 0.9111], ["O", 0.5432, 0.7502, 0.5373], ["La", 0.3731, 0.1897, 0.553], ["O", 0.0892, 0.6925, 0.6457], ["O", 0.5212, 0.5753, 0.4764], ["O", 0.1331, 0.9007, 0.7728], ["Si", 0.1254, 0.6092, 0.9276], ["Si", 0.6184, 0.1167, 0.9208], ["O", 0.8794, 0.8623, 0.9863], ["O", 0.9617, 0.0503, 0.894], ["O", 0.3292, 0.3233, 0.8702], ["O", 0.3699, 0.8849, 0.4549], ["Si", 0.5117, 0.8404, 0.7666], ["Si", 0.6442, 0.5274, 0.8607], ["La", 0.0684, 0.3922, 0.5419], ["La", 0.3382, 0.6033, 0.5348], ["La", 0.2863, 0.0387, 0.7878], ["O", 0.8461, 0.6832, 0.9123], ["Si", 0.2072, 0.7624, 0.6218], ["O", 0.0682, 0.7106, 0.9613], ["O", 0.427, 0.7369, 0.7407], ["O", 0.9273, 0.6623, 0.702], ["La", 0.9263, 0.5212, 0.8073], ["O", 0.9534, 0.8884, 0.6689], ["N", 0.6115, 0.5267, 0.5538], ["La", 0.973, 0.9369, 0.8217], ["O", 0.5968, 0.3252, 0.6084], ["O", 0.2871, 0.5923, 0.6994], ["O", 0.815, 0.4264, 0.7459], ["La", 0.09, 0.0224, 0.6182], ["O", 0.2452, 0.0068, 0.8611], ["N", 0.797, 0.1691, 0.6089], ["O", 0.7826, 0.4728, 0.8773], ["O", 0.8849, 0.8614, 0.4579], ["La", 0.3601, 0.8563, 0.8927], ["La", 0.6965, 0.8512, 0.5859], ["Si", 0.8625, 0.5392, 0.9168], ["N", 0.4539, 0.8964, 0.8128], ["O", 0.1225, 0.1547, 0.6816], ["Si", 0.9463, 0.7425, 0.6571], ["O", 0.7354, 0.6935, 0.4897], ["Si", 0.1009, 0.1181, 0.5135], ["O", 0.3658, 0.3909, 0.4593], ["O", 0.1453, 0.8316, 0.5807], ["O", 0.5316, 0.1901, 0.881], ["Si", 0.2658, 0.1894, 0.6759], ["O", 0.3792, 0.3615, 0.9831], ["N", 0.5248, 0.5153, 0.6981], ["O", 0.1293, 0.1313, 0.9839], ["O", 0.3151, 0.3986, 0.5669], ["O", 0.3224, 0.675, 0.6086], ["N", 0.5015, 0.0752, 0.4936], ["Si", 0.0431, 0.2716, 0.8074], ["O", 0.566, 0.9835, 0.9021], ["Si", 0.6392, 0.1803, 0.6232], ["O", 0.2788, 0.9866, 0.9488], ["Si", 0.8585, 0.118, 0.923], ["O", 0.6968, 0.599, 0.8168], ["La", 0.682, 0.8026, 0.9223], ["O", 0.5513, 0.0821, 0.5983], ["O", 0.4717, 0.7816, 0.9567], ["Si", 0.4133, 0.5866, 0.7285], ["O", 0.8396, 0.7042, 0.6232], ["O", 0.8093, 0.4772, 0.961], ["O", 0.6762, 0.2235, 0.7655], ["O", 0.2038, 0.6671, 0.8886], ["O", 0.8839, 0.2034, 0.7207], ["La", 0.7717, 0.0098, 0.709], ["La", 0.164, 0.1661, 0.8959], ["O", 0.7224, 0.173, 0.4653], ["Si", 0.8125, 0.2781, 0.7585], ["O", 0.8113, 0.9997, 0.7808], ["La", 0.0374, 0.3534, 0.6979], ["O", 0.6518, 0.7768, 0.7658], ["O", 0.0129, 0.3193, 0.6132], ["O", 0.0006, 0.5397, 0.4857], ["O", 0.1948, 0.0678, 0.5511], ["O", 0.645, 0.884, 0.6528], ["O", 0.0644, 0.0021, 0.4809], ["O", 0.6101, 0.2748, 0.5295], ["N", 0.1857, 0.2367, 0.4915], ["O", 0.5531, 0.1904, 0.9614], ["La", 0.4957, 0.3047, 0.7363], ["O", 0.3534, 0.1321, 0.7138], ["Si", 0.6584, 0.3857, 0.5625], ["Si", 0.4643, 0.2915, 0.8525], ["O", 0.7284, 0.0551, 0.5349], ["O", 0.2162, 0.5181, 0.9548], ["O", 0.4462, 0.222, 0.8051], ["N", 0.7498, 0.0402, 0.9536]]}, "definitions": "The barrier for holes is the channel's valence edge less the insulator's, and that for electrons is the insulator's conduction edge less the channel's. By our own rule, the glass's valence edge passes over one filled level for every 20 anions, which in oxides usually puts it 0.2 to 0.7 eV under the highest, and with nitrogen can put it further. Its conduction edge passes over up to as many empty levels that are spread over fewer than ten atoms.", "run_times": ["r²SCAN and HSE06 on the channel's crystal in our DFT code (8 atoms): 26 s on 16 vCPUs (Intel Xeon).", "melt, quench and vibrations of the glass with PET-MAD, 6 runs (101 atoms): 1,865 to 2,825 s each on 4 vCPUs (AMD EPYC).", "r²SCAN relaxation of the glass in our DFT code, 6 runs (101 atoms): 283 to 578 s each on 16 vCPUs (AMD EPYC, Intel Xeon).", "levels of the glass in our DFT code, once with HSE06 and twice with dielectric-dependent PBE0, 6 runs (101 atoms): 199 to 437 s each on 16 vCPUs (AMD EPYC, Intel Xeon).", "melt and quench of the insulator on the channel with PET-MAD, 10 runs (215 atoms): 561 to 1,284 s each on 16 vCPUs (AMD EPYC, Intel Xeon).", "r²SCAN relaxation of the stack in our DFT code, 10 runs (215 atoms): 144 to 646 s each on 16 vCPUs (AMD EPYC, Intel Xeon)."]}